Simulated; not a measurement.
{"formula": "CsNaTiBr6", "space_group": "P312", "property": "relaxed structure and formation energy", "method": {"name": "r²SCAN+rVV10", "program": "dft"}, "notes": ["A learned potential took the relaxation's first steps, and DFT finished it. No distortion of lower symmetry was looked for, except any that an order of spins or orbitals brings, so the crystal may be unstable against one.", "The hull is built from a list of measured and predicted phases of these elements, in the same method. Most of those were relaxed by a learned potential and then loosely by DFT, which in a few left the potential's cell as it was.", "In our tests the cohesive energies of 22 transition metals missed by 0.4 eV per atom on average, and a compound carries its elements' errors in proportion.", "Our list of phases has no other structure of this formula, so none was compared.", "The gap of a halide in r²SCAN+rVV10 is typically 25 to 35% too narrow, by our tests."], "values": {"formation_energy_eV_per_atom": -1.57, "energy_above_hull_meV_per_atom": 83, "cohesive_energy_eV_per_atom": 3.32, "band_gap_eV": 2.02, "gap_is_direct": false, "least_direct_gap_eV": 2.03, "density_g_per_cm3": 3.34, "volume_Å3_per_atom": 37.76, "magnetic_order": "none", "dimensions_of_bonding": 3, "is_polar": false, "nearest_neighbours_Å": {"Ti–Br": 2.52, "Na–Br": 2.89, "Cs–Br": 3.56}, "neighbours": {"Cs": "6 Br at 3.56 Å [CsBr₆ octahedron, angles 79 to 107°]", "Na": "6 Br at 2.89 Å [NaBr₆ octahedron, angles 75 to 96°]", "Ti": "6 Br at 2.52 Å [TiBr₆ octahedron]", "Br": "1 Ti at 2.52 Å, 1 Na at 2.89 Å and 1 Cs at 3.56 Å"}, "lowest_mixture_of_other_formulas": [{"formula": "CsTi2Br9", "space_group": "P2/c", "share_of_atoms": 0.444, "formation_energy_eV_per_atom": -1.495, "structure_is_by_analogy": true}, {"formula": "Cs2TiBr6", "space_group": "Fm-3m", "share_of_atoms": 0.333, "formation_energy_eV_per_atom": -1.765, "structure_is_by_analogy": true}, {"formula": "NaBr", "space_group": "Fm-3m", "share_of_atoms": 0.222, "formation_energy_eV_per_atom": -1.8, "structure_is_from": "the Materials Project"}], "energy_above_that_mixture_meV_per_atom": 83}, "structure": {"cell": {"a": 7.1, "c": 7.784}, "sites": [["Cs", "1a", 0, 0, 0], ["Na", "1d", "1/3", "2/3", 0.5], ["Ti", "1f", "2/3", "1/3", 0.5], ["Br", "6l", 0.3854, 0.0396, 0.6889]], "relaxed_in": "r²SCAN+rVV10", "before_relaxation": {"source": "a calculated one from the Alexandria database", "space_group": "P312", "cell": {"a": 7.384, "c": 7.763}, "sites": [["Cs", "1a", 0, 0, 0], ["Na", "1d", "1/3", "2/3", 0.5], ["Ti", "1f", "2/3", "1/3", 0.5], ["Br", "6l", 0.3975, 0.0456, 0.6908]]}}, "notes_on_the_results": {"notes": ["Through its 6 Br, Na shares edges with 3 Ti. Through its 6 Br, Ti shares edges with 3 Na. That count leaves out Cs.", "The formation energy is relative to bcc Cs, bcc Na, ω-Ti (lower in r²SCAN+rVV10 than its usual form) and solid Br₂.", "No moments survive from a start with parallel spins.", "The band gap is indirect, from a point near k = (0.33, 0.33, 0.42) to Γ. The least direct gap lies at M. Here k is in the reciprocal axes of the conventional cell."], "on_the_method": {"known_error": "On compounds with a large volume per atom in our tests, it missed measured formation enthalpies by 0.06 eV per atom and volumes by 1.7% on average. Its competing phases and elements may have used any of our builds. Put on one zero, their energies agreed within 0.13 meV per atom in nine of ten, but about one magnetic run in fifty ended in another state."}}, "run_times": {"relaxation_and_ground_state": ["The learned potential PET-MAD, first guess at the structure, which DFT may not use (9 atoms): 12 s on 4 vCPUs (Intel Xeon).", "r²SCAN+rVV10 single point (9 atoms, 48 k-points, spin-polarised): 19 s on 4 vCPUs (Intel Xeon).", "r²SCAN+rVV10 relaxation (9 atoms, 48 k-points, 7 steps): 34 s on 4 vCPUs (Intel Xeon).", "r²SCAN+rVV10 relaxation (9 atoms, 150 k-points, 2 steps): 6 s on 16 vCPUs (Intel Xeon).", "r²SCAN+rVV10 single point with band energies, 2 runs (9 atoms, 48 k-points): 16 s (bands at 15 k-points) and 26 s (bands at 34 k-points) on 4 vCPUs (Intel Xeon).", "Together these used 8.7 vCPU-minutes."]}}